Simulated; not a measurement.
{"formula": "CrN", "space_group": "Fm-3m", "property": "the elastic constants, and the bulk, shear and Young's moduli", "method": {"name": "small strains, starting from the crystal as relaxed in LDA", "program": "our DFT code", "run_in": "LDA", "as_run": ["Our DFT code strained the relaxed crystal, in LDA."], "in_general": "The cell is strained slightly along each independent direction, its atoms are relaxed, and the elastic constants are read from the stresses, in the ground state's own method and magnetic order. The moduli are Hill's means for a dense polycrystal at 0 K. They say how a perfect crystal gives at first, and nothing of when it yields or breaks. Our DFT code, VASP or ABINIT gives the forces and stresses, and our own scripts fit the constants to them. Outside our DFT code they also relax the atoms, and they correct VASP's stress for its cutoff."}, "notes": ["Our DFT code strained the relaxed crystal, in LDA."], "caution": "Some of these results are doubtful; see the notes after them.", "values": {"bulk_modulus_in_GPa": null, "shear_modulus_in_GPa": null, "Young's_modulus_in_GPa": null}, "structure": {"cell": {"a": 4.02}, "sites": [["Cr", "4a", 0, 0, 0], ["N", "4b", 0.5, 0.5, 0.5]], "relaxed_in": "LDA", "starting_structure": "a measured one from the Crystallography Open Database"}, "notes_on_the_results": {"notes": ["Stiffness: a strain of about 2% moves atoms by up to 0.17 Å, which gains up to 10 meV per atom, so the crystal is unstable or nearly so, and there are no reliable elastic constants.", "A linear fit to the stresses all the same gives, in GPa, C₁₁ = 405, C₁₂ = 69.3, C₄₄ = 80.5 (atoms relaxed under strains of about 2%, averaged over magnetic domains). Hill's mean of those gives a bulk modulus of 181 GPa and a shear modulus of 109 GPa. These numbers may be far off, and don't count as results."]}, "run_times": {"this_calculation": ["Our DFT code, LDA relaxation in a fixed cell for the elastic constants, 5 runs (8 atoms, 17×17×17 k-mesh, spin-polarised): from 16 s (1 step) to 7.2 min (14 steps) on 16 vCPUs, summing to 12 min.", "Our DFT code, LDA single point for the elastic constants (8 atoms, 17×17×17 k-mesh, spin-polarised): 15 s on 16 vCPUs (Intel Xeon).", "Together these used 3.1 vCPU-hours."]}}